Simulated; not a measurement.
{"formula": "Sc2MgN", "space_group": "Cmcm", "property": "orbital make-up of the electronic states", "method": {"name": "r²SCAN, with Löwdin's projections of the states", "program": "our DFT code", "known_error": "In our tests on 61 crystals, our DFT code and VASP agreed within 0.05 eV on a centre and 1 point on a share nine times in ten, but another choice of orbitals often changes a share by 10 to 60% of itself, and typically moves a centre by 0.1 eV, or by 0.3 for an early metal's d and 0.7 for a metal's p."}, "notes": ["Our DFT code projects the states on free atoms' orbitals, made orthogonal by Löwdin's method, and our own script averages over energy, so counts and shares are approximate.", "A shell's centre is the mean energy of the middle 80% of its filled states, over all its element's atoms, and its marks are the means around their 10% and 90% points. Its count includes its share of the bonds, so a formally empty shell has one too.", "What a shell has below the lowest energy that is counted, as in the 2s bands of N, O and F, is left out, so its count can be short.", "Energies are from the Fermi level, and states are counted down to −12 eV. A shell may have gaps between its marks, so its centre is a mean and needn't be a level. Weight in a distant band can pull a mark far out, and the centre too.", "Densities of states are of both spins, and are converged to about 5%, except beside narrow peaks and in dips. Those at the Fermi level are averaged over about 0.1 eV, so beside a steep edge they take in its tail.", "The rest of the states lies in shells that aren't named, such as most elements' outer s, or in no orbital, as between the atoms. Most metals' empty p shells aren't projected on, so their neighbours' counts and shares take in part of that weight.", "The d shell of Sc is wide enough to take in part of the neighbours' states, so its weight in the filled states and at the Fermi level can be too high."], "caution": "The crystal's structure or ground state is in some doubt; see the notes after the results.", "values": {"filled_shells": {"Sc 3d": {"electrons_per_atom": 1.8, "centre_eV": -2.04, "lower_mark_eV": -4.8, "upper_mark_eV": -0.2}, "N 2p": {"electrons_per_atom": 4.2, "centre_eV": -4.15, "lower_mark_eV": -5.2, "upper_mark_eV": -3.3}}, "states_at_the_fermi_level_per_eV_per_atom": 0.64, "mean_states_per_eV_per_atom_in_ranges_from_the_fermi_level": {"−1.5 to 0 eV": 0.51, "−0.3 to 0 eV": 0.76, "0 to 0.3 eV": 0.53, "0 to 1.5 eV": 0.56}, "shares_at_the_fermi_level_percent": {"Sc 3d": 76, "N 2p": 2, "the rest": 23}, "states_at_the_fermi_level_per_eV_per_atom_of_its_element": {"Sc 3d": 0.97, "N 2p": 0.041}}, "structure": {"cell": {"a": 3.203, "b": 18.86, "c": 4.596}, "sites": [["Sc", "4c", 0, 0.125, 0.25], ["Sc", "4c", 0, 0.2862, 0.25], ["Mg", "4c", 0, 0.4569, 0.25], ["N", "4c", 0, 0.7051, 0.25]], "relaxed_in": "r²SCAN", "starting_structure": "a calculated one from the Alexandria database"}, "ground_state": {"method": "r²SCAN", "program": "our DFT code", "energy_above_hull_meV_per_atom": 59, "magnetic_order": "ferromagnetic", "kind_of_order_is_decided_in_this_method": false}, "notes_on_the_results": {"notes": ["Within 1.5 eV of the Fermi level the density of states, per eV and atom and averaged over about 0.1 eV, is highest (0.77) at −0.15 eV. Within 1.5 eV of the Fermi level it is lowest (0.27) at the lower end of that range.", "The remaining notes are on the crystal's structure and ground state.", "The magnetic order is undecided, since the lowest states are too close to rank with confidence. DFT often gives a metal weak moments that the real one lacks, so this one's may not be real."]}, "run_times": {"this_property": ["Our DFT code, r²SCAN single point with density of states (8 atoms, 968 k-points, 6,174-point k-mesh for the density of states, spin-polarised): 77 s on 16 vCPUs (AMD EPYC)."]}}